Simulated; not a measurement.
{"formula": "Sr6Bi3O", "space_group": "Cmc2_1", "property": "plasma frequency and Fermi velocity", "method": {"name": "r²SCAN+rVV10", "program": "The DFT code and BoltzTraP2 26.3.1", "known_error": "In our tests on 28 metals, its plasma frequencies missed the measured ones by 13% in the median and were mostly too high, most of all in the magnets Fe and FeSn, at 1.7 and 2.6 times the measured."}, "notes": ["BoltzTraP2 interpolated the bands from 866 irreducible k-points. The sums over the Fermi surface are at 300 K, without spin–orbit coupling. The plasma frequency is Drude's, unscreened. All electrons are taken to have one mean free path λ, which isn't calculated. Correlations that make electrons heavier are left out."], "values": {"plasma_frequency_eV": 1.57, "rms_fermi_velocity_1e5_m_per_s": 3.08, "resistivity_times_mean_free_path_1e-16_ohm_m2": 65.6, "lowest_plasma_frequency_eV": 1.04, "highest_plasma_frequency_eV": 2.2, "resistivity_times_mean_free_path_along_best_axis_1e-16_ohm_m2": 34.7, "resistivity_times_mean_free_path_along_worst_axis_1e-16_ohm_m2": 160}, "structure": {"cell": {"a": 12.804, "b": 15.92, "c": 7.674}, "sites": [["Sr", "4a", 0, 0.052, 0], ["Sr", "4a", 0, 0.2162, 0.4246], ["Sr", "8b", 0.1457, 0.2583, 0.9784], ["Sr", "8b", 0.1576, 0.4828, 0.4338], ["Bi", "4a", 0, 0.3809, 0.7122], ["Bi", "8b", 0.1777, 0.1062, 0.6637], ["O", "4a", 0, 0.1911, 0.1171]], "relaxed_in": "r²SCAN+rVV10", "starting_structure": "a calculated one from the Alexandria database"}, "ground_state": {"method": "r²SCAN+rVV10", "program": "dft", "energy_above_hull_meV_per_atom": 147, "magnetic_order": "none"}, "notes_on_the_results": {"notes": ["The plasma frequency is 2.20 eV along c, 1.22 along a and 1.04 along b, with a root mean square of 1.57. On their own k-mesh, these sums have 0.39 states per eV and atom at the Fermi level.", "The resistivity times λ is 34.7 × 10⁻¹⁶ Ω m² along c, 93.9 along a and 160 along b, with a harmonic mean of 65.6."]}, "run_times": {"this_property": ["r²SCAN+rVV10 single point with band energies, 9 runs (20 atoms, 54 k-points): from 29 s (bands at 24 k-points) to 11 min (bands at 866 k-points) on 16 vCPUs, summing to 26 min.", "BoltzTraP2, band interpolation and Boltzmann transport, 5 runs (20 atoms, 6 bands): from 2 s (24 irreducible k-points) to 5 s (866 irreducible k-points) on 4 vCPUs, summing to 15 s.", "Together these used 7.0 vCPU-hours."]}}